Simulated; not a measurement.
{"formula": "NaLiTiN2", "space_group": "C2/m", "property": "spin–orbit splittings at the band edges", "method": {"name": "r²SCAN with spin–orbit coupling", "program": "dft", "known_error": "In our tests on 11 semiconductors with no atom heavier than tellurium, r²SCAN's split-off energies were typically 5% under the measured ones (in Carrier and Wei, arXiv:cond-mat/0403409), while its gaps are usually too narrow, and its spin splittings have had only one test against measurement (Sakano et al., arXiv:1205.3005)."}, "notes": ["The bands, and so the gap, were made self-consistent with spin–orbit coupling, with no atom moved.", "The crystal has an inversion, which with time reversal keeps every level twofold, so no band's spins are split.", "Coordinates of k are in the reciprocal axes of the conventional cell.", "The remaining notes are on the crystal's structure and ground state.", "The gap in r²SCAN is typically 20 to 30% too narrow, by our tests."], "values": {"r²SCAN_gap_without_the_coupling_eV": 2.28, "r²SCAN_gap_with_the_coupling_eV": 2.28, "valence_top_at": "near k = (0.68, 0.46, 0.24)", "conduction_bottom_at": "Γ", "valence_spin_splitting_meV": 0, "valence_spin_splitting_coefficient_α_eV_Å": 0, "conduction_spin_splitting_meV": 0, "conduction_spin_splitting_coefficient_α_eV_Å": 0}, "structure": {"cell": {"a": 10.823, "b": 3.389, "c": 7.005, "beta": 99.2}, "sites": [["Na", "4i", 0.1653, 0, 0.1406], ["Li", "4i", 0.1913, 0, 0.5487], ["Ti", "4i", 0.4459, 0, 0.3105], ["N", "4i", 0.1172, 0, 0.8013], ["N", "4i", 0.3849, 0, 0.5551]], "relaxed_in": "r²SCAN", "starting_structure": "a calculated one from the Alexandria database"}, "ground_state": {"method": "r²SCAN", "program": "dft", "energy_above_hull_meV_per_atom": 34, "magnetic_order": "none"}, "notes_on_the_results": {"notes": ["Without the coupling, neither edge is a threefold level that lies clear of the other bands, so no split-off energy is given."]}, "run_times": {"this_property": ["r²SCAN+SOC single point with band energies (10 atoms, 96 k-points, with a search for the band edges over many further k-points): 13 s on 16 vCPUs (Intel Xeon)."]}}